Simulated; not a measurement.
{"formula": "Y5P4S", "space_group": "I4/m", "property": "orbital make-up of the electronic states", "method": {"name": "r²SCAN, with Löwdin's projections of the states", "program": "our DFT code", "known_error": "In our tests on 61 crystals, our DFT code and VASP agreed within 0.05 eV on a centre and 1 point on a share nine times in ten, but another choice of orbitals often changes a share by 10 to 60% of itself, and typically moves a centre by 0.1 eV, or by 0.3 for an early metal's d and 0.7 for a metal's p."}, "notes": ["Our DFT code projects the states on free atoms' orbitals, made orthogonal by Löwdin's method, and our own script averages over energy, so counts and shares are approximate.", "A shell's centre is the mean energy of the middle 80% of its filled states, over all its element's atoms, and its marks are the means around their 10% and 90% points. Its count includes its share of the bonds, so a formally empty shell has one too.", "Energies are from the Fermi level, and states are counted down to −17 eV. A shell may have gaps between its marks, so its centre is a mean and needn't be a level. Weight in a distant band can pull a mark far out, and the centre too.", "Densities of states are of both spins, and are converged to about 5%, except beside narrow peaks and in dips. Those at the Fermi level are averaged over about 0.1 eV, so beside a steep edge they take in its tail.", "The rest of the states lies in shells that aren't named, such as most elements' outer s, or in no orbital, as between the atoms. Most metals' empty p shells aren't projected on, so their neighbours' counts and shares take in part of that weight.", "The d shell of Y is wide enough to take in part of the neighbours' states, so its weight in the filled states and at the Fermi level can be too high."], "structure": {"cell": {"a": 8.939, "c": 5.646}, "sites": [["Y", "2a", 0, 0, 0], ["Y", "8h", 0.1961, 0.3983, 0], ["P", "8h", 0.1005, 0.7015, 0], ["S", "2b", 0, 0, 0.5]], "relaxed_in": "r²SCAN", "starting_structure": "a calculated one from the Alexandria database"}, "values": {"filled_shells": {"Y 4d": {"electrons_per_atom": 2.0, "centre_eV": null, "lower_mark_eV": null, "upper_mark_eV": -1.4}, "P 3p": {"electrons_per_atom": 4.0, "centre_eV": -2.97, "lower_mark_eV": -4.2, "upper_mark_eV": -2.0}, "S 3p": {"electrons_per_atom": 4.7, "centre_eV": -4.8, "lower_mark_eV": -5.4, "upper_mark_eV": -3.3}}, "states_at_the_fermi_level_per_eV_per_atom": 0.18, "mean_states_per_eV_per_atom_in_ranges_from_the_fermi_level": {"−1.5 to 0 eV": 0.088, "−0.3 to 0 eV": 0.15, "0 to 0.3 eV": 0.21, "0 to 1.5 eV": 0.34}, "shares_at_the_fermi_level_percent": {"Y 4d": 79, "P 3p": 14, "S 3p": 2, "the rest": 5}, "states_at_the_fermi_level_per_eV_per_atom_of_its_element": {"Y 4d": 0.28, "P 3p": 0.062, "S 3p": 0.037}}, "ground_state": {"method": "r²SCAN", "program": "our DFT code", "energy_above_hull_meV_per_atom": 0, "magnetic_order": "none"}, "notes_on_the_results": {"notes": ["Part of Y 4d lies far down, among the s bands, which pull its lower mark down to −9.5 eV, and can pull its centre too, which comes out at −3.71 eV, so neither is given as a value.", "Within 1.5 eV of the Fermi level the density of states, per eV and atom and averaged over about 0.1 eV, is highest (0.48) at the upper end of that range. Within 1.5 eV of the Fermi level it is lowest (0.034) at −1.00 eV."]}, "run_times": {"this_property": ["Our DFT code, r²SCAN single point with density of states (10 atoms, 8×8×8 k-mesh, 14×14×14 k-mesh for the density of states): 29 s on 16 vCPUs (AMD EPYC)."]}}